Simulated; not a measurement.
{"title": "Diffusion of Zn through RhAl, by Al vacancies", "series": ["Guests in RhAl, on the Al site", "Zn in intermetallic compounds, on a host atom's site"], "method": "Plane-wave PAW DFT in our DFT code, in a neutral periodic cell of the ideal crystal, of fixed size, at 0 K, with no zero-point energy or spin–orbit coupling. The learned potential PET-OMat-S 1.0 proposed starting structures, and gives none of the values. r²SCAN relaxed them with quicker settings: a 2×2×2 k-mesh, a smearing of 0.2 eV, coarser grids, larger cores for a host's late metals, and plane waves that fade out around 390 eV. r²SCAN's energies are single points at those structures, on a 8×8×8 mesh (interpolated from a coarser one) with that cutoff at 450 eV and a search for lower electronic and magnetic states, and are extrapolated from a smearing of 0.1 eV to none. PBEsol, RPBE and optB86b-vdW gave single points on the coarse mesh, with spin only where r²SCAN has moments and with those structures stretched to each one's own lattice, and take r²SCAN's correction for the mesh.", "search": "The potential found 10 forms and tried 71 paths between them. r²SCAN then made 10 relaxations, screened the saddles that could matter by single points, and made 2 climbing-image elastic bands, from bent starts. No saddle's vibrations were calculated. The search allows one vacancy, within 5.4 Å of the guest, and at most one host atom on a wrong site, so it leaves out clusters of vacancies. This is diffusion through the perfect lattice, while in a real film grain boundaries are often much faster.", "definitions": "The migration barrier is the highest saddle of the lowest path found on which the guest can travel without end, over the defect's lowest form. The pair has to travel as a whole, so the vacancy must also get round the guest, or leave it and come back. A binding energy is positive where the two attract. The activation energies are the highest saddle over the lone guest on its site, with and without the cost of making the vacancy, and hold at low temperature while few guests are paired. But where a vacancy costs less than the binding energy, most guests on these sites are paired in equilibrium, so the one with equilibrium vacancies counts from the pair, and equals the migration barrier. Clusters aren't allowed for. A guest that prefers another sort of site has to pay that difference too. A removed host atom goes to a reservoir at either of two limits. Each is where the host meets that pure element (face-centred cubic Rh; face-centred cubic Al) or, if that comes first, where the other element's vacancies cost nothing. Each method has its own limits, which are named as in r²SCAN. These are outer bounds, which ignore antisites, the host's other compounds and any that the guest would form. A relaxation volume is by how much the defect would swell a free crystal, and directions are on the conventional cell's three axes.", "known_errors": "Against measurements, the main method's activation energies with equilibrium vacancies, taken at a pure element's chemical potential or midway between the two and not at these records' narrower limits, were 51% off on average (2.25 eV, and at worst 101% too high, for Mo in MoSi₂) for 10 cases in TiC, ZrC, NbC, NiAl, MoSi₂, TiSi₂, CoSi₂ and TiN, and 9 were too high. That misses our mark for the values. The other functionals erred alike. The cell's size and the search's limits explain a part. The rest, which wasn't tested, is probably that real samples are off stoichiometry, and diffuse by clusters of defects or along boundaries. So diffusion in a real film may be many decades faster. The barrier wasn't checked apart from the other terms. In tests, a final mesh 1.6 times as dense moved 9 barriers by 0.01 eV on average (0.4% of their size, and 0.03 eV at most), and 21 vacancies' formation energies by 0.03 eV on average (1.4% of their size, and 0.13 eV at most). Cells of twice the size moved 14 barriers by 0.09 eV on average (3.0% of their size, and 0.39 eV at most), and 12 vacancies' formation energies by 0.07 eV on average (2.3% of their size, and 0.29 eV at most). VASP in our DFT code's place moved 7 barriers by 0.01 eV on average (0.3% of their size, and 0.02 eV at most), and 4 vacancies' formation energies by 0.01 eV on average (0.3% of their size, and 0.02 eV at most). The search can miss a lower path or form. Of 53 routes that a test searched again, twice as hard and with other potentials, 4 ended with a saddle or a resting form over 0.1 eV lower, and 2 with one that much higher, by up to 23% of the barrier. Binding energies are less sure in proportion. The denser mesh moved 7 of them by 0.03 eV on average (9% of their size, and 0.06 eV at most), and the larger cells moved 10 by 0.04 eV (10%, and 0.14 eV at most).", "host": {"name": "RhAl", "structure": "CsCl type", "space_group": "Pm-3m (221)", "r²SCAN lattice constants, Å": [2.979, 2.979, 2.979], "r²SCAN bulk modulus, GPa": 213, "supercell": "108 sites, at least 12.64 Å from their images", "formation energy, eV per atom": {"r²SCAN": -1.16, "PBEsol": -1.09, "RPBE": -1.06, "optB86b-vdW": -1.07}, "r²SCAN mean Bader charges, e": {"Rh": -2.15, "Al": 2.15}, "r²SCAN chemical potentials, in eV from the pure elements'": {"Rh-rich (where Al vacancies cost nothing)": {"Rh": -0.2, "Al": -2.13}, "Al-rich (where Rh vacancies cost nothing)": {"Rh": -1.98, "Al": -0.34}}}, "values": {"migration barrier, eV": {"r²SCAN": 2.17, "PBEsol": 2.11, "RPBE": 1.91, "optB86b-vdW": 1.95}, "vacancy's formation energy, eV": {"against pure Al": {"r²SCAN": 2.13, "PBEsol": 2.22, "RPBE": 1.89, "optB86b-vdW": 2.02}, "Rh-rich (where Al vacancies cost nothing)": {"r²SCAN": 0.0, "PBEsol": 0.05, "RPBE": 0.0, "optB86b-vdW": 0.0}, "Al-rich (where Rh vacancies cost nothing)": {"r²SCAN": 1.78, "PBEsol": 1.98, "RPBE": 1.59, "optB86b-vdW": 1.73}}, "activation energy with equilibrium vacancies, eV": {"Rh-rich (where Al vacancies cost nothing)": {"r²SCAN": 2.25, "PBEsol": 2.23, "RPBE": 1.98, "optB86b-vdW": 2.03}, "Al-rich (where Rh vacancies cost nothing)": {"r²SCAN": 4.04, "PBEsol": 4.17, "RPBE": 3.57, "optB86b-vdW": 3.76}}, "binding energy of the lowest pair, eV": {"r²SCAN": -0.08, "PBEsol": -0.08, "RPBE": -0.07, "optB86b-vdW": -0.07}, "activation energy at a fixed concentration of vacancies, eV": {"r²SCAN": 2.25, "PBEsol": 2.18, "RPBE": 1.98, "optB86b-vdW": 2.03}, "r²SCAN binding energy of a pair 5.16 Å apart, eV": -0.1, "the path's highest hop that moves the guest": {"in which": "the guest moves 2.87 Å", "its top over the lowest pair, eV": {"r²SCAN": 1.94, "PBEsol": 1.94, "RPBE": 1.71, "optB86b-vdW": 1.8}}, "directions": "That barrier is for travel in all three dimensions.", "agreement": "r²SCAN, PBEsol, RPBE and optB86b-vdW put the migration barrier from 1.91 to 2.17 eV, a spread of 12% of r²SCAN's value."}, "rates": {"about": "Each is log₁₀ of a rate in s⁻¹, as ν exp(−E/kT) with that functional's energy. ν is 6.9 THz, the frequency in a sine-shaped well of the limiting hop's r²SCAN height, length and mass. That leaves out the entropy and the number of equivalent hops, which can add two or more decades, and an error of 0.1 eV is 0.75 decades at 400 °C.", "one pair's passages over the highest saddle": {"100 °C": {"r²SCAN": -16.5, "PBEsol": -15.6, "RPBE": -12.9, "optB86b-vdW": -13.6}, "400 °C": {"r²SCAN": -3.4, "PBEsol": -3.0, "RPBE": -1.4, "optB86b-vdW": -1.8}, "800 °C": {"r²SCAN": 2.6, "PBEsol": 2.9, "RPBE": 3.9, "optB86b-vdW": 3.7}}}, "the lowest form, in r²SCAN": {"form": "The guest is on a site of Al, 0.01 Å from its centre. Empty site: Al (4.2 Å from the guest).", "guest's nearest atoms' distances, Å": {"Rh": [2.59, 2.59, 2.61, 2.61, 2.61, 2.61, 2.61, 2.61], "Al": [2.95, 2.95, 2.96, 2.96, 2.97, 2.97]}, "guest's Bader charge, e": 0.45, "guest's Bader volume, Å³": 10.4, "guest's moment, μB": 0.0, "relaxation volume, Å³": -6.4, "atoms around the guest (x y z from it, Å)": "Rh 1.49 -1.51 1.49; Rh 1.49 1.51 1.49; Rh -1.52 -1.50 1.50; Rh -1.52 1.50 1.50; Rh 1.50 1.50 -1.52; Rh 1.50 -1.50 -1.52; Rh -1.51 -1.50 -1.51; Rh -1.51 1.50 -1.51; Al 0.01 -2.95 0.01; Al 0.01 2.95 0.01; Al 0.05 0.00 2.96; Al 2.96 0.00 0.05; Al -2.97 0.00 -0.01; Al -0.01 0.00 -2.97"}, "the highest saddle, in r²SCAN": {"on a hop in which": "an atom of Al moves 2.86 Å", "that atom's nearest atoms' distances, Å": {"Rh": [2.29, 2.29, 2.29, 2.3]}, "guest's nearest atoms' distances, Å": {"Rh": [2.59, 2.59, 2.59, 2.59, 2.63, 2.63, 2.64, 2.64], "Al": [2.95, 2.96, 2.99, 3.0, 3.0, 3.28]}, "guest's Bader charge, e": 0.44, "guest's Bader volume, Å³": 10.8, "guest's moment, μB": 0.0, "relaxation volume, Å³": 0.6, "atoms around the guest (x y z from it, Å)": "Rh -1.50 -1.45 -1.52; Rh -1.50 -1.45 1.52; Rh 1.50 -1.33 -1.65; Rh 1.50 -1.33 1.64; Rh -1.51 1.55 1.50; Rh -1.51 1.55 -1.50; Rh 1.50 1.56 1.50; Rh 1.50 1.56 -1.50; Al -2.95 0.02 0.00; Al 2.96 0.00 0.00; Al -0.04 0.06 2.99; Al -0.04 0.07 -3.00; Al 0.00 3.00 0.00; Al 1.49 -2.92 -0.01"}, "path": {"about": "Energies here are r²SCAN's with the quicker settings, over form A, which is the lowest with the final ones. These hops can be repeated without end, and each round advances the guest by 2.11 Å along [1 0 -1] on average.", "forms": {"A": {"energy, eV": 0.0, "form": "The guest is on a site of Al, 0.01 Å from its centre. Empty site: Al (4.2 Å from the guest)."}, "B": {"energy, eV": 0.06, "form": "The guest is on a site of Al, 0.06 Å from its centre. Empty site: Al (2.9 Å from the guest)."}}, "hops": [{"from": "A", "to": "B", "in which": "an atom of Al moves 2.86 Å", "top, eV": 2.17}, {"from": "B", "to": "B", "in which": "the guest moves 2.87 Å", "top, eV": 1.95}, {"from": "B", "to": "A", "in which": "an atom of Al moves 2.86 Å", "top, eV": 2.17}]}, "run_times": ["r²SCAN relaxation of the perfect supercell, in our DFT code (108 atoms): 87 s on 16 vCPUs (AMD EPYC).", "r²SCAN single points at the full cutoff, on the fine mesh with a search for lower electronic states, and on the coarse mesh, in our DFT code, 7 runs (107 to 108 atoms): 41 to 49 s each on one H100.", "single points in PBEsol, RPBE, optB86b-vdW, in our DFT code, 4 runs (107 to 108 atoms): 9 to 35 s each on one H100.", "relaxations of a reference crystal or molecule in each functional, in our DFT code, 8 runs (1 to 2 atoms): 5 to 16 s each on 8 vCPUs (AMD EPYC).", "a search for forms and paths with the learned potential PET-OMat-S 1.0, which only proposes structures (107 atoms): 445 s on 8 vCPUs (Intel Xeon).", "a stretch of the search for the lowest path, which is many r²SCAN relaxations and elastic bands, in our DFT code (107 atoms): 44 s on one H100.", "a search for single sites' forms with the learned potential PET-OMat-S 1.0, which only proposes structures, 2 runs (107 to 108 atoms): 72 to 154 s each on 4 vCPUs (AMD EPYC, Intel Xeon).", "r²SCAN relaxations of one site, in our DFT code, 2 runs (107 to 108 atoms): 36 to 57 s each on 8 vCPUs (AMD EPYC)."]}